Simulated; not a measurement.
{"subject": "Diffusion of one N adatom on Zn(0001)", "series": ["Adatoms on Zn(0001), in which the adatom changes", "N adatoms on metals' close-packed faces, in which the substrate's metal changes"], "substrate": "The cell has Zn₆₄ and one adatom, in 10.38 × 10.38 Å at 60°, and is 22.8 Å high. It was cut from the hcp crystal (a = 2.594 Å in r²SCAN+rVV10, and r²SCAN+rVV10's c/a of 1.881), with close-packed rows along x, and its lowest 32 atoms are held. The clean slab was relaxed in each semilocal method, also from one random shake, which found nothing lower by over 0.02 eV. No other reconstruction was tried, whatever the real face does.", "method": {"r²SCAN+rVV10": "Plane-wave PAW in the DFT code, with a cutoff of 510 eV (the middle of a smooth one), 3 × 3 k-points centred on Γ, Gaussian smearing of 0.15 eV extrapolated to zero, and a dipole correction. Sites and saddles were run without spin, unless a test of each found a lower magnetic state. Each site and saddle is converged to 0.03 eV/Å on DFT's own forces, and each saddle's DFT curvature along its path is negative or nearly zero, unless a doubt says otherwise. Forces had an SCF tolerance of 1e-6 eV an atom, which is looser than the default. Each energy had the default, and the program's search for lower electronic states.", "PBEsol": "Converged in the same way at its own lattice constant (+0.1%), with a cutoff of 510 eV. Its points began at r²SCAN+rVV10's, and it had no search of its own for other sites or paths.", "RPBE": "Converged in the same way at its own lattice constant (+3.2%), with a cutoff of 510 eV. Its points began at r²SCAN+rVV10's, and it had no search of its own for other sites or paths.", "search": "The learned potential PET-MAD-S v1.6.0 and then PET-OMAD-S v1.0.0, corrected to this case's 12 r²SCAN+rVV10 points, proposed the structures. From 6 unlike places it found 2 sites and traced 2 paths between sites. Exchange with the surface's atoms isn't covered. Every energy here is DFT's, but which sites a saddle joins, and the stability of each point in other directions, rest on that corrected potential.", "left_out": "The energies have no zero-point or thermal part, and no spin–orbit coupling. The cell is neutral, and the surface has no defects but those named."}, "known_errors": ["Against 87 measured barriers on flat faces, mostly of metals, r²SCAN+rVV10's median error is 26% (0.08 eV), more often too high than too low, which misses our mark of 20%. Between cases that share an adatom or a substrate and differ by over 0.1 eV, it has the right order in 169 of 186 pairs, with a mean error of 47% of the mean difference. The measurements have errors too, and those of different laboratories sometimes differ severalfold. On the 67 that all three have, the median errors are 25% in r²SCAN+rVV10, 26% in PBEsol and 19% in RPBE.", "Against 26 measured adsorption energies of metal atoms, nearly all on metals, r²SCAN+rVV10's median error is 26% (0.53 eV; always guessing the measured median gives 15%), and it binds too strongly in 21. That misses our mark of 10%.", "A harder search from other starts, begun on another potential, was made for 24 random cases of this sort. It changed none of 31 barriers by over 0.03 eV, and 2 more had a value in only one of the searches. Rearranged structures are only met by chance, and it met one over 0.1 eV below the usual search's lowest in 1 of those cases. In one its lowest site was 1.6 eV (20%) higher.", "In 15 random cases on flat metals, two more layers with a finer k-mesh and more vacuum changed barriers by a mean of 0.01 eV (2% of their mean size) and at most 0.03 eV, and adsorption energies by a mean of 0.04 eV (1% or less of their mean size) and at most 0.14 eV. In 1 case the larger cell gave no barrier. In one more the two cells' lowest sites were unlike structures, 2.8 eV apart.", "In 11 random cases on flat metals, a wider cell changed barriers by a mean of 0.01 eV (3% of their mean size) and at most 0.07 eV, and adsorption energies by a mean of 0.04 eV (1% of their mean size) and at most 0.11 eV. In one more the two cells' lowest sites were unlike structures, 1.1 eV apart."], "meanings": "An adsorption energy is from the clean slab and the free atom, and is negative where the atom binds. A barrier for hopping is the highest saddle on the lowest route that was found from the adatom's lowest site to a copy of it, less that site's energy. A structure counts as rearranged, and not as a site, if an atom of the slab has left its place, or if the adatom lies over 2 Å below where it would touch the slab from above (by covalent radii).", "energies_eV": {"barrier for hopping, in the easiest direction": {"r²SCAN+rVV10": 0.546, "PBEsol": 0.545, "RPBE": 0.57}, "adsorption energy": {"r²SCAN+rVV10": -3.717, "PBEsol": -4.408, "RPBE": -3.76}}, "agreement_between_methods": ["The barrier for hopping spans 0.025 eV among these 3 methods, or 5% of their mean size.", "The adsorption energy spans 0.691 eV among these 3 methods, or 17% of their mean size.", "They agree on the sign of each energy that more than one of them gives."], "rates_per_second": {"about": "At 25, 100, 250 and 400 °C, for crossing one copy of that saddle from the site that its barrier counts from, by transition-state theory with no tunnelling or recrossing. Every method takes r²SCAN+rVV10's prefactors, which treat the adatom alone, on a held slab, as a quantum harmonic oscillator. The prefactors haven't been checked against measurements, and an error of 0.1 eV in a barrier changes a rate 49-fold at 25 °C and 5.6-fold at 400 °C.", "hopping, in the easiest direction": {"prefactor": "1.9e13, 1.8e13, 1.7e13, 1.6e13 (from vibrations of 11.6, 17.2 and 17.2 THz at the site, and 9.8 and 22.0 THz across the saddle)", "r²SCAN+rVV10": "1.1e4, 7.5e5, 9.2e7, 1.3e9", "PBEsol": "1.2e4, 7.7e5, 9.5e7, 1.4e9", "RPBE": "4.4e3, 3.5e5, 5.4e7, 8.9e8", "fastest_over_slowest": "2.6, 2.2, 1.7, 1.5"}}, "routes_in_r²SCAN+rVV10": {"barrier for hopping, in the easiest direction": "Routes of this height span the whole plane. On the corrected potential one of them has 2 moves, of 1.5 and 1.5 Å, and advances by (2.6, 0.0) Å."}, "sites_and_saddles_in_r²SCAN+rVV10": {"lowest site": {"place": "an hcp hollow (above an atom of the second layer)", "nearest_neighbours_A": "3 Zn at 1.86", "height_over_the_clean_slab's_outermost_atom_A": 1.35, "most_displaced_atom_of_the_slab": "Zn, by 0.62 Å", "adatom's_Bader_charge_e": -1.32, "adatom's_Hirshfeld_moment_muB": 0.0, "change_in_the_work_function_eV": 0.46, "atoms_around_the_adatom_A": "N 0.00 0.00 0.00; Zn -1.47 -0.85 -0.76; Zn 1.47 -0.85 -0.76; Zn 0.00 1.70 -0.76; Zn 2.61 1.51 -1.46; Zn -2.61 1.51 -1.46; Zn 0.00 -3.01 -1.46; Zn 0.00 0.00 -3.85"}, "saddle of the hop": {"energy_over_the_lowest_site_eV": 0.546, "nearest_neighbours_A": "2 Zn at 1.84, 1 Zn at 2.02", "height_over_the_clean_slab's_outermost_atom_A": 1.19, "most_displaced_atom_of_the_slab": "Zn, by 0.72 Å", "adatom's_Bader_charge_e": -1.35, "adatom's_Hirshfeld_moment_muB": 0.0, "change_in_the_work_function_eV": 0.31, "adatom's_rough_share_of_the_motion_along_the_path": 0.56, "atoms_around_the_adatom_A": "N 0.00 0.00 0.00; Zn -1.10 1.34 -0.60; Zn 0.61 -1.62 -0.60; Zn 1.59 0.92 -0.83; Zn -1.98 -1.14 -1.01; Zn 0.46 3.32 -1.29; Zn 3.10 -1.27 -1.29; Zn -0.78 -0.45 -3.64; Zn -3.50 1.03 -1.27; Zn -0.85 -3.55 -1.27; Zn 0.50 1.75 -3.52; Zn 1.77 -0.44 -3.52; Zn -2.16 3.34 -1.28; Zn 1.81 -3.54 -1.28"}, "other site 1": {"energy_over_the_lowest_site_eV": 0.3, "place": "an fcc hollow (above no atom of the second layer)", "nearest_neighbours_A": "3 Zn at 1.87", "height_over_the_clean_slab's_outermost_atom_A": 1.38, "most_displaced_atom_of_the_slab": "Zn, by 0.61 Å", "adatom's_Bader_charge_e": -1.3, "adatom's_Hirshfeld_moment_muB": 0.0, "change_in_the_work_function_eV": 0.46, "atoms_around_the_adatom_A": "N 0.00 0.00 0.00; Zn 0.00 -1.69 -0.81; Zn -1.46 0.84 -0.81; Zn 1.46 0.84 -0.81; Zn 0.00 3.02 -1.51; Zn 2.62 -1.51 -1.51; Zn -2.62 -1.51 -1.51; Zn -1.27 -0.73 -3.73; Zn 1.27 -0.73 -3.73; Zn 0.00 1.47 -3.73"}}, "clean_surface": {"work_function_eV": {"r²SCAN+rVV10": 3.97, "PBEsol": 3.94, "RPBE": 3.68}, "top_layer's_d_band_centre_from_the_Fermi_level_eV": {"r²SCAN+rVV10": {"Zn": -7.55}}}, "free_atom": {"moment_muB": {"r²SCAN+rVV10": 3.0, "PBEsol": 3.0, "RPBE": 3.0}}, "run_times": ["r²SCAN+rVV10 relaxation of a bulk metal in the DFT code (2 atoms): 10 s on 8 vCPUs (AMD EPYC).", "r²SCAN+rVV10 relaxation of a clean slab (64 atoms): 138 s on 16 vCPUs (AMD EPYC).", "search for sites and paths on the learned potential PET-MAD-S v1.6.0 (65 atoms): 106 s on 8 vCPUs (Intel Xeon).", "r²SCAN+rVV10 single points that steer the search in the DFT code, 2 runs (65 atoms): 9 to 13 s each on one H100.", "search for sites and paths on the learned potential PET-OMAD-S v1.0.0, corrected to the DFT points so far, 2 runs (65 atoms): 57 to 109 s each on 8 vCPUs (AMD EPYC, Intel Xeon).", "r²SCAN+rVV10 points that settle a minimum, and its search for lower states, in the DFT code, 2 runs (65 atoms): 32 s each on one H100.", "r²SCAN+rVV10 points that settle a saddle, and its search for lower states, in the DFT code (65 atoms): 29 s on one H100.", "r²SCAN+rVV10 single point of a clean slab, with the search for lower states, in the DFT code (64 atoms): 334 s on 16 vCPUs (AMD EPYC 9755).", "r²SCAN+rVV10 states of a free atom in the DFT code (1 atoms): 41 s on 8 vCPUs (AMD EPYC).", "r²SCAN+rVV10 single points for the adatom's vibrations in the DFT code, 2 runs (65 atoms): 18 to 28 s each on one H100.", "PBEsol relaxation of a bulk metal in the DFT code (2 atoms): 8 s on 8 vCPUs (AMD EPYC).", "PBEsol relaxation of a clean slab, 2 runs (64 atoms): 14 to 156 s each on 16 vCPUs (AMD EPYC).", "PBEsol single point of a clean slab, with the search for lower states, in the DFT code (64 atoms): 13 s on one H100.", "PBEsol states of a free atom in the DFT code (1 atoms): 15 s on 8 vCPUs (AMD EPYC).", "PBEsol points that settle a minimum, and its search for lower states, in the DFT code, 2 runs (65 atoms): 31 to 33 s each on one H100.", "PBEsol points that settle a saddle, and its search for lower states, in the DFT code (65 atoms): 34 s on one H100.", "RPBE relaxation of a bulk metal in the DFT code (2 atoms): 8 s on 8 vCPUs (AMD EPYC).", "RPBE relaxation of a clean slab, 2 runs (64 atoms): 20 to 102 s each on 16 vCPUs (AMD EPYC, Intel Xeon).", "RPBE single point of a clean slab, with the search for lower states, in the DFT code (64 atoms): 16 s on one H100.", "RPBE states of a free atom in the DFT code (1 atoms): 16 s on 8 vCPUs (AMD EPYC).", "RPBE points that settle a minimum, and its search for lower states, in the DFT code, 2 runs (65 atoms): 31 to 38 s each on one H100.", "RPBE points that settle a saddle, and its search for lower states, in the DFT code (65 atoms): 30 s on one H100."]}